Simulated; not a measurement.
{"material": "Au(001) on Y₂SiO₅(001) (X2 oxyorthosilicate structure)", "family": "metal films on oxides and halides", "design": {"metal": "Au(001)", "substrate": "Y2SiO5(001)"}, "interface": "Au(001) on Y₂SiO₅(001) (X2 oxyorthosilicate structure)", "metal_structure": "fcc", "model": "A clean film on a clean face, at 0 K. It is strained to a common cell with at least six of its atoms to a layer, and never to a smaller one or a multiple of that, even where the two lattices match, so it usually meets the face at many different sites. The work of adhesion is the work to part them, or twice the metal's surface energy if that is less. The contact angle follows from it by the Young–Dupré equation.", "method": "r²SCAN+rVV10 with PAW at 450 eV, in the DFT code. The learned potential PET-MAD searched for the face's reconstruction and the film's placing, and DFT relaxed the lowest that it found, with the ceramic's lower half held and the film's outer layers rigid. There is no dipole correction. Each material's crystal and surface energy, and an insulator's band edges, were calculated once beforehand, and aren't among this design's timed runs.", "check_against_measurements": {"summary": "The work of adhesion was compared with published wetting, mostly read at second hand (Harding 1970, Ogino 1973, Li 1992, Gladkikh 2015, and others). Nearly all is of liquid drops, whose works were divided by 0.78, the median ratio of the liquids' measured tensions to the calculated surface energies. On 46 pairs, changes were 0.73 J/m² off, against 0.84 for predicting none, but changes of substrate alone were no better than predicting none, and Fe, Co and Ni on silica came out about 1 J/m² too low. So the least change is supported only for a change of metal. A single contact angle, fitted to all pairs, does better, at 0.60. Pairs that reacted in the laboratory were left out, though some are allowed here, such as Ti on MgO. The angle was not scored, and the height and the barrier are unchecked. Three pairs that were found later, on Y₂O₃ and BaTiO₃, were missed by 0.4 to 0.6 J/m², and leave those figures nearly as they are. Only 16 of the listed crystals were compared, so the rest are unchecked, as are films of Sb, Bi and compounds.", "properties": {"work of adhesion": {"bar": "missed, with an error in a change of 0.73 J/m² where at most 0.45 was allowed, and 73% of signs right where 80% were needed", "least_change_taken_as_resolved": "0.8 J/m²"}}, "failed": {"a work of adhesion's change between two substrates": "an error in a change of 0.68 J/m², against a bar of 0.45 and 0.60 for predicting no change"}}, "known_limit": "The work to part is the strained film's, while the metal's surface energy is the unstrained one. The contact angle, the cap on the work of adhesion and any interface energy therefore mix the two, and may be biased where the strain changes the film's area by over 5%, as it does in this cell. The size of that bias wasn't calculated.", "work_of_adhesion_J_per_m2": 0.84, "work_to_part_J_per_m2": 0.84, "work_to_part_before_sides_relax_J_per_m2": 1.07, "work_to_part_by_PET_MAD_J_per_m2": 0.55, "given_back_as_sides_relax_J_per_m2": {"film": 0.12, "ceramic": 0.1}, "contact_angle_degrees": 113, "metal_surface_energy_J_per_m2": 1.39, "ceramic_surface_energy_mean_of_both_faces_J_per_m2": 1.57, "first_layer_above_highest_ceramic_atom_angstrom": 2.25, "first_layer_to_nearest_ceramic_atom": {"Au–Y": {"least_angstrom": 2.95, "mean_angstrom": 3.42, "film_atoms": 16, "film_atoms_near_the_least": 9, "near_means_within_angstrom": 0.35}, "Au–O": {"least_angstrom": 2.07, "mean_angstrom": 2.99, "film_atoms": 16, "film_atoms_near_the_least": 3, "near_means_within_angstrom": 0.35}, "Au–Si": {"least_angstrom": 3.52, "mean_angstrom": 4.37, "film_atoms": 16, "film_atoms_near_the_least": 4, "near_means_within_angstrom": 0.35}}, "in_the_top_angstrom_of_a_cell_of_the_bare_face": "4 O and 1 Y", "area_angstrom2": 144.6, "film_principal_strains": [0.0537, 0.0202], "angle_as_laid_between_film_shortest_in_plane_bond_and_face_shortest_repeat_degrees": 26.4, "k_mesh": [4, 1, 1], "electron_barrier_with_HSE06_edges_eV": 4.01, "ceramic_HSE06_gap_on_its_mesh_eV": 6.59, "barrier_range_over_the_middle_atoms_eV": 0.7, "barrier_definition": "The bulk's HSE06 conduction edge, lined up on the electrostatic potential at the slab's middle atoms, less the slab's r²SCAN+rVV10 Fermi level. The range is the span of those atoms' line-ups. That span is between single sites of a thin, relaxed slab, and isn't the mean's error. In 173 test designs the innermost atoms alone moved the mean by at most about 0.25 eV.", "bulk_HSE06_and_r2SCAN_edges_seconds_on_16_CPUs": 223, "crystals": ["Y₂SiO₅ is indexed in C2/c, with a = 14.403 Å, b = 6.693 Å, c = 10.373 Å, β = 122.2°, as DFT relaxed it. It started from the Crystallography Open Database's entry 1542007, which PET-MAD relaxed first."], "structure_relaxed_by_PET_MAD": {"cell_angstrom": [[-2.82, 6.069, 0.0], [-21.002, -6.069, 0.0], [0.0, 0.0, 26.944]], "elements": ["Y", "Y", "Y", "O", "O", "O", "O", "O", "O", "O", "O", "O", "Y", "Y", "Y", "O", "O", "O", "O", "O", "O", "Si", "Si", "Si", "Si", "Si", "Si", "O", "O", "O", "O", "O", "O", "Y", "Y", "Y", "O", "O", "O", "O", "O", "O", "O", "O", "O", "Y", "Y", "Y", "Y", "Y", "Y", "O", "O", "O", "O", "O", "O", "O", "O", "O", "Y", "Y", "Y", "O", "O", "O", "O", "O", "O", "Si", "Si", "Si", "Si", "Si", "Si", "O", "O", "O", "O", "O", "O", "Y", "Y", "Y", "O", "O", "O", "O", "O", "O", "O", "O", "O", "Y", "Y", "Y", "Au", "Au", "Au", "Au", "Au", "Au", "Au", "Au", "Au", "Au", "Au", "Au", "Au", "Au", "Au", "Au", "Au", "Au", "Au", "Au", "Au", "Au", "Au", "Au", "Au", "Au", "Au", "Au", "Au", "Au", "Au", "Au", "Au", "Au", "Au", "Au", "Au", "Au", "Au", "Au", "Au", "Au", "Au", "Au", "Au", "Au", "Au", "Au", "Au", "Au", "Au", "Au", "Au", "Au", "Au", "Au", "Au", "Au", "Au", "Au", "Au", "Au", "Au", "Au"], "positions_angstrom": [[-6.701, -1.059, 5.669], [-14.642, -1.059, 5.669], [-22.583, -1.059, 5.669], [-1.006, -0.247, 5.5], [-8.947, -0.247, 5.5], [-16.888, -0.247, 5.5], [-8.597, 3.099, 5.752], [-13.717, -2.97, 5.752], [-21.658, -2.97, 5.752], [-5.97, 0.931, 6.25], [-13.91, 0.931, 6.25], [-19.031, -5.138, 6.25], [-2.025, 1.644, 6.514], [-9.966, 1.644, 6.514], [-17.907, 1.644, 6.514], [-5.805, 4.149, 6.462], [-10.925, -1.92, 6.462], [-18.866, -1.92, 6.462], [-3.113, 3.674, 6.711], [-11.054, 3.674, 6.711], [-16.174, -2.395, 6.711], [-4.363, 4.751, 6.63], [-9.483, -1.318, 6.63], [-17.424, -1.318, 6.63], [-5.326, 0.547, 7.696], [-13.267, 0.547, 7.696], [-21.208, 0.547, 7.696], [-5.717, -1.07, 7.769], [-13.658, -1.07, 7.769], [-21.599, -1.07, 7.769], [-3.75, 0.838, 7.824], [-11.691, 0.838, 7.824], [-19.632, 0.838, 7.824], [-7.203, 3.062, 7.683], [-12.323, -3.008, 7.683], [-20.264, -3.008, 7.683], [-4.141, 5.596, 8.027], [-9.261, -0.473, 8.027], [-17.202, -0.473, 8.027], [-1.316, 2.332, 8.432], [-9.256, 2.332, 8.432], [-14.377, -3.737, 8.432], [-6.22, 1.272, 8.832], [-14.161, 1.272, 8.832], [-19.282, -4.798, 8.832], [-2.437, 4.365, 9.018], [-7.558, -1.705, 9.018], [-15.498, -1.705, 9.018], [-2.333, 0.818, 9.652], [-10.261, 0.816, 9.644], [-18.217, 0.824, 9.654], [-6.569, 3.797, 9.705], [-11.677, -2.284, 9.705], [-19.639, -2.252, 9.712], [-3.455, 2.816, 10.345], [-11.379, 2.82, 10.337], [-16.516, -3.241, 10.351], [-3.38, 5.745, 10.54], [-8.46, -0.285, 10.488], [-16.454, -0.342, 10.546], [-5.535, 2.078, 10.992], [-13.455, 2.066, 10.959], [-18.59, -3.954, 11.011], [-6.135, -1.827, 10.89], [-14.069, -1.799, 10.863], [-22.014, -1.805, 10.908], [-4.187, 0.082, 10.914], [-12.09, 0.073, 10.893], [-20.069, 0.115, 10.935], [-7.371, 4.535, 10.898], [-12.48, -1.532, 10.89], [-20.427, -1.506, 10.916], [-0.383, 0.354, 12.01], [-8.291, 0.318, 11.987], [-16.242, 0.374, 11.995], [-1.692, 1.355, 12.04], [-9.595, 1.33, 12.036], [-17.53, 1.4, 12.007], [-6.879, 0.951, 12.282], [-14.818, 0.987, 12.237], [-19.976, -5.061, 12.271], [-2.6, 3.378, 12.287], [-10.512, 3.341, 12.277], [-15.645, -2.649, 12.284], [-6.577, 4.017, 12.235], [-11.721, -2.048, 12.247], [-19.609, -2.013, 12.241], [-4.15, 1.949, 12.995], [-12.084, 1.876, 12.927], [-17.137, -4.062, 13.056], [-3.724, 5.241, 13.045], [-8.831, -0.886, 12.977], [-16.75, -0.771, 13.074], [-3.212, -0.055, 13.072], [-11.068, -0.104, 13.062], [-19.03, -0.007, 13.071], [-21.285, 0.039, 15.446], [-19.004, -1.77, 15.55], [-19.604, 2.448, 15.236], [-25.353, -0.422, 15.549], [-22.986, -2.22, 15.422], [-23.584, 1.963, 15.445], [-27.713, -2.271, 15.334], [-28.242, 2.22, 15.122], [-31.189, -2.707, 15.415], [-29.299, -4.795, 15.509], [-29.746, -0.344, 15.293], [-36.29, -3.089, 15.448], [-33.692, -3.736, 14.877], [-34.022, -1.007, 15.745], [-37.939, -5.567, 15.512], [-38.568, -1.473, 15.449], [-21.436, 2.168, 17.418], [-19.094, 0.374, 17.382], [-16.754, -1.636, 17.397], [-25.764, 1.776, 17.32], [-23.334, -0.076, 17.46], [-21.016, -2.008, 17.481], [-27.625, -0.318, 17.323], [-25.235, -2.405, 17.453], [-31.821, -0.784, 17.453], [-29.459, -2.68, 17.524], [-27.119, -4.526, 17.352], [-36.333, -1.021, 17.33], [-33.914, -3.157, 17.471], [-31.576, -4.872, 17.323], [-38.244, -3.495, 17.402], [-35.763, -5.327, 17.312], [-21.192, 0.124, 19.394], [-18.822, -1.772, 19.394], [-19.272, 2.4, 19.394], [-25.482, -0.255, 19.394], [-23.112, -2.152, 19.394], [-23.562, 2.021, 19.394], [-27.403, -2.531, 19.394], [-27.853, 1.642, 19.394], [-31.693, -2.91, 19.394], [-29.323, -4.807, 19.394], [-29.773, -0.634, 19.394], [-35.984, -3.29, 19.394], [-33.613, -5.186, 19.394], [-34.063, -1.014, 19.394], [-37.904, -5.566, 19.394], [-38.354, -1.393, 19.394], [-21.417, 2.211, 21.444], [-19.047, 0.314, 21.444], [-16.677, -1.583, 21.444], [-25.708, 1.832, 21.444], [-23.337, -0.065, 21.444], [-20.967, -1.962, 21.444], [-27.628, -0.445, 21.444], [-25.258, -2.341, 21.444], [-31.918, -0.824, 21.444], [-29.548, -2.721, 21.444], [-27.178, -4.617, 21.444], [-36.209, -1.203, 21.444], [-33.838, -3.1, 21.444], [-31.468, -4.997, 21.444], [-38.129, -3.479, 21.444], [-35.758, -5.376, 21.444]]}, "structure_relaxed_by_DFT": {"cell_angstrom": [[-2.82, 6.069, 0.0], [-21.002, -6.069, 0.0], [0.0, 0.0, 26.944]], "elements": ["Y", "Y", "Y", "O", "O", "O", "O", "O", "O", "O", "O", "O", "Y", "Y", "Y", "O", "O", "O", "O", "O", "O", "Si", "Si", "Si", "Si", "Si", "Si", "O", "O", "O", "O", "O", "O", "Y", "Y", "Y", "O", "O", "O", "O", "O", "O", "O", "O", "O", "Y", "Y", "Y", "Y", "Y", "Y", "O", "O", "O", "O", "O", "O", "O", "O", "O", "Y", "Y", "Y", "O", "O", "O", "O", "O", "O", "Si", "Si", "Si", "Si", "Si", "Si", "O", "O", "O", "O", "O", "O", "Y", "Y", "Y", "O", "O", "O", "O", "O", "O", "O", "O", "O", "Y", "Y", "Y", "Au", "Au", "Au", "Au", "Au", "Au", "Au", "Au", "Au", "Au", "Au", "Au", "Au", "Au", "Au", "Au", "Au", "Au", "Au", "Au", "Au", "Au", "Au", "Au", "Au", "Au", "Au", "Au", "Au", "Au", "Au", "Au", "Au", "Au", "Au", "Au", "Au", "Au", "Au", "Au", "Au", "Au", "Au", "Au", "Au", "Au", "Au", "Au", "Au", "Au", "Au", "Au", "Au", "Au", "Au", "Au", "Au", "Au", "Au", "Au", "Au", "Au", "Au", "Au"], "positions_angstrom": [[-6.701, -1.059, 5.669], [-14.642, -1.059, 5.669], [-22.583, -1.059, 5.669], [-1.006, -0.247, 5.5], [-8.947, -0.247, 5.5], [-16.888, -0.247, 5.5], [-8.597, 3.099, 5.752], [-13.717, -2.97, 5.752], [-21.658, -2.97, 5.752], [-5.97, 0.931, 6.25], [-13.91, 0.931, 6.25], [-19.031, -5.138, 6.25], [-2.025, 1.644, 6.514], [-9.966, 1.644, 6.514], [-17.907, 1.644, 6.514], [-5.805, 4.149, 6.462], [-10.925, -1.92, 6.462], [-18.866, -1.92, 6.462], [-3.113, 3.674, 6.711], [-11.054, 3.674, 6.711], [-16.174, -2.395, 6.711], [-4.363, 4.751, 6.63], [-9.483, -1.318, 6.63], [-17.424, -1.318, 6.63], [-5.326, 0.547, 7.696], [-13.267, 0.547, 7.696], [-21.208, 0.547, 7.696], [-5.717, -1.07, 7.769], [-13.658, -1.07, 7.769], [-21.599, -1.07, 7.769], [-3.75, 0.838, 7.824], [-11.691, 0.838, 7.824], [-19.632, 0.838, 7.824], [-7.203, 3.062, 7.683], [-12.323, -3.008, 7.683], [-20.264, -3.008, 7.683], [-4.141, 5.596, 8.027], [-9.261, -0.473, 8.027], [-17.202, -0.473, 8.027], [-1.316, 2.332, 8.432], [-9.256, 2.332, 8.432], [-14.377, -3.737, 8.432], [-6.22, 1.272, 8.832], [-14.161, 1.272, 8.832], [-19.282, -4.798, 8.832], [-2.437, 4.365, 9.018], [-7.558, -1.705, 9.018], [-15.498, -1.705, 9.018], [-2.332, 0.814, 9.642], [-10.259, 0.812, 9.635], [-18.218, 0.817, 9.643], [-6.564, 3.791, 9.709], [-11.672, -2.285, 9.708], [-19.638, -2.257, 9.714], [-3.462, 2.811, 10.339], [-11.378, 2.82, 10.332], [-16.527, -3.248, 10.329], [-3.39, 5.719, 10.566], [-8.475, -0.306, 10.507], [-16.475, -0.386, 10.589], [-5.542, 2.069, 10.974], [-13.453, 2.066, 10.926], [-18.598, -3.963, 10.993], [-6.133, -1.822, 10.882], [-14.065, -1.794, 10.853], [-22.01, -1.805, 10.907], [-4.187, 0.081, 10.903], [-12.093, 0.08, 10.877], [-20.074, 0.117, 10.923], [-7.368, 4.534, 10.894], [-12.476, -1.526, 10.887], [-20.422, -1.506, 10.915], [-0.39, 0.362, 12.025], [-8.299, 0.325, 11.997], [-16.249, 0.396, 12.01], [-1.692, 1.37, 12.03], [-9.594, 1.347, 12.039], [-17.53, 1.428, 11.991], [-6.88, 0.949, 12.283], [-14.816, 1.004, 12.227], [-19.98, -5.058, 12.287], [-2.619, 3.394, 12.259], [-10.519, 3.364, 12.254], [-15.674, -2.617, 12.231], [-6.59, 4.023, 12.245], [-11.725, -2.026, 12.256], [-19.603, -1.998, 12.246], [-4.147, 1.95, 12.976], [-12.085, 1.885, 12.883], [-17.138, -4.048, 13.01], [-3.739, 5.256, 13.071], [-8.837, -0.872, 12.999], [-16.749, -0.726, 13.123], [-3.219, -0.048, 13.048], [-11.074, -0.088, 13.058], [-19.039, 0.012, 13.051], [-21.318, 0.03, 15.418], [-19.044, -1.758, 15.507], [-19.712, 2.441, 15.199], [-25.345, -0.359, 15.491], [-23.037, -2.225, 15.42], [-23.601, 1.988, 15.413], [-27.655, -2.312, 15.286], [-28.245, 2.086, 15.122], [-31.301, -2.802, 15.446], [-29.29, -4.804, 15.471], [-29.773, -0.462, 15.322], [-36.334, -3.157, 15.426], [-33.798, -3.717, 14.774], [-34.012, -1.043, 15.706], [-37.907, -5.599, 15.47], [-38.59, -1.542, 15.435], [-21.459, 2.169, 17.356], [-19.101, 0.388, 17.286], [-16.78, -1.645, 17.344], [-25.788, 1.784, 17.28], [-23.344, -0.064, 17.395], [-21.028, -2.001, 17.422], [-27.613, -0.336, 17.243], [-25.27, -2.379, 17.369], [-31.837, -0.796, 17.398], [-29.447, -2.689, 17.424], [-27.118, -4.558, 17.298], [-36.323, -1.067, 17.27], [-33.893, -3.197, 17.389], [-31.559, -4.937, 17.297], [-38.242, -3.533, 17.363], [-35.733, -5.377, 17.24], [-21.2, 0.122, 19.273], [-18.83, -1.775, 19.273], [-19.28, 2.398, 19.273], [-25.491, -0.258, 19.273], [-23.121, -2.154, 19.273], [-23.571, 2.018, 19.273], [-27.411, -2.534, 19.273], [-27.861, 1.639, 19.273], [-31.701, -2.913, 19.273], [-29.331, -4.81, 19.273], [-29.781, -0.637, 19.273], [-35.992, -3.292, 19.273], [-33.622, -5.189, 19.273], [-34.072, -1.016, 19.273], [-37.912, -5.568, 19.273], [-38.362, -1.396, 19.273], [-21.426, 2.208, 21.323], [-19.055, 0.312, 21.323], [-16.685, -1.585, 21.323], [-25.716, 1.829, 21.323], [-23.346, -0.068, 21.323], [-20.975, -1.964, 21.323], [-27.636, -0.447, 21.323], [-25.266, -2.344, 21.323], [-31.926, -0.826, 21.323], [-29.556, -2.723, 21.323], [-27.186, -4.62, 21.323], [-36.217, -1.206, 21.323], [-33.847, -3.102, 21.323], [-31.476, -4.999, 21.323], [-38.137, -3.482, 21.323], [-35.767, -5.378, 21.323]]}, "run_times": ["search of a film's placings with PET-MAD (160 atoms): 268 s on 16 vCPUs (AMD EPYC).", "r²SCAN+rVV10 relaxation of a slab, 5 runs (64 to 160 atoms): 61 to 1,221 s each on 16 vCPUs (AMD EPYC).", "r²SCAN+rVV10 levels of a slab (160 atoms): 114 s on 16 vCPUs (AMD EPYC)."]}